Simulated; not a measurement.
{"formula": "TlCrAsO6", "space_group": "C2", "property": "band gap", "method": {"name": "HSE06, without phonons or spin–orbit coupling, but for the values that name the coupling", "program": "dft", "known_error": "In our tests on 44 magnetic insulators of 3d metals, HSE06 missed the measured gap, mostly an edge of absorption, by 0.7 eV on average, and was usually too wide."}, "notes": ["HSE06 can hold up moments and open a false gap in a compound that is really a metal, as many with one d electron or a mixed valence are.", "That is with the moments along c, and is only an estimate, since a magnet's band edges may be other states in the two methods.", "Coordinates of k are in the reciprocal axes of the conventional cell.", "The remaining notes are on the crystal's structure and ground state.", "r²SCAN can choose the wrong magnetic order, or give one to a crystal that really has none."], "caution": "The crystal's structure or ground state is in some doubt; see the notes after the results.", "structure": {"cell": {"a": 4.994, "b": 8.506, "c": 4.719, "beta": 91.5}, "sites": [["Tl", "2a", 0, 0, 0], ["Cr", "2b", 0, 0.6708, 0.5], ["As", "2b", 0, 0.3283, 0.5], ["O", "4c", 0.1309, 0.4904, 0.713], ["O", "4c", 0.1794, 0.1857, 0.7188], ["O", "4c", 0.1943, 0.8094, 0.7169]], "relaxed_in": "r²SCAN", "starting_structure": "a calculated one from the Alexandria database"}, "values": {"band_gap_eV": 1.95, "gap_type": "direct", "valence_top_at": "zone-boundary point k = (0, 1, 0)", "conduction_bottom_at": "zone-boundary point k = (0, 1, 0)", "least_direct_gap_eV": 1.95, "band_gap_with_spin_orbit_eV": 1.95}, "ground_state": {"method": "r²SCAN", "program": "dft", "energy_above_hull_meV_per_atom": 35, "band_gap_eV": 0.29, "band_gap_with_spin_orbit_eV": 0.29, "magnetic_order": "ferromagnetic", "kind_of_order_is_decided_in_this_method": false}, "notes_on_the_results": {"notes": ["Both edges belong to the majority spin.", "Spin–orbit coupling doesn't change the gap in r²SCAN on this structure, and so is taken not to change HSE06's.", "The coupling changes the ground state's gap by at most a third, and on average narrows its direct gaps by under a third of the least one, so the bands are taken not to be inverted by it.", "The remaining notes are on the crystal's structure and ground state.", "The magnetic order is undecided, since the lowest states are too close to rank with confidence.", "The gap depends on the order: in r²SCAN and on the same k-points, another state, with opposed spins and no net moment, has a gap that is 0.24 eV wider."]}, "run_times": {"this_property": ["HSE06 single point with band energies (9 atoms, 80 k-points, bands at 7 k-points, spin-polarised): 53 s on 16 vCPUs (Intel Xeon)."]}}